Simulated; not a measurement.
{"formula": "Cs4Zn3F10", "space_group": "Cmce", "property": "surface energy and band edges", "of": {"face": "(1 1 1)", "termination": "CsF2, with CsF at 0.24 Å beneath it as cut"}, "method": {"name": "r²SCAN on a slab, with HSE06 for the band edges that are marked so", "program": "dft", "known_error": "In our tests on ten faces, ionisation energies were on average 0.4 eV off in HSE06 and 0.8 in r²SCAN, and up to 1.1 and 1.7 too low (MgO), and seven faces' affinities 0.3 and 0.4 eV off on average, and up to 0.9 and 1.2; the surface energy is untested."}, "notes": ["The band edges are the crystal's own, and leave out the face's states in the gap.", "The cut breaks 23.8 Cs–F (2.94 to 3.35 Å) and 1.7 Zn–F (2.03 Å) bonds per nm², for the two new faces together.", "The slab is bare and stoichiometric. A learned potential (PET-OMat) chose its cut and starting positions, from which r²SCAN relaxed it, with its middle held. A reconstruction may have been missed.", "The remaining notes are on the crystal's structure and ground state.", "The gap of a halide in r²SCAN is typically 25 to 35% too narrow, by our tests."], "caution": "Some of these results are doubtful; see the notes after them.", "structure": {"cell": {"a": 6.199, "b": 14.524, "c": 13.796}, "sites": [["Cs", "8f", 0, 0.0446, 0.3612], ["Cs", "8f", 0, 0.2442, 0.1091], ["Zn", "4a", 0, 0, 0], ["Zn", "8f", 0, 0.1208, 0.8444], ["F", "8e", 0.25, 0.3873, 0.25], ["F", "8f", 0, 0.0247, 0.145], ["F", "8f", 0, 0.2467, 0.352], ["F", "16g", 0.2143, 0.0995, 0.9626]], "relaxed_in": "r²SCAN", "starting_structure": "a measured one from the Crystallography Open Database", "slab": {"atoms": 102, "thickness_A": 15.8, "surface_cell": {"a": 7.9, "b": 15.12, "gamma": 80.7}}}, "values": {"surface_energy_J_per_m2": 0.33, "ionisation_energy_eV": 6.2, "electron_affinity_eV": 0.6, "ionisation_energy_hse06_eV": 7.47, "electron_affinity_hse06_eV": 0.31, "gap_at_face_eV": 5.29, "filled_surface_states_above_valence_top_eV": 0.12, "empty_surface_states_below_conduction_bottom_eV": 0.19, "tensile_surface_stress_averaged_over_directions_N_per_m": 0.3, "outer_atoms_move_out_from_slab_middle_A": {"F": -0.2, "Cs": -0.04}}, "ground_state": {"method": "r²SCAN", "program": "dft", "energy_above_hull_meV_per_atom": 0, "magnetic_order": "none"}, "notes_on_the_results": {"notes": ["The lowest of the face's empty states lies only 0.79 eV under the vacuum level, and so may reach well outside the face."]}, "run_times": {"this_property": ["The learned potential PET-OMat, first guess at the structure, which DFT may not use (34 atoms): 9 s on 4 vCPUs (AMD EPYC).", "The learned potential PET-OMat, screening and relaxations of candidate slabs, 4 runs: from 83 s (at most 128 atoms, 1 face) to 7.7 min (at most 200 atoms, 3 faces) on 16 vCPUs, summing to 17 min.", "r²SCAN relaxation in a fixed cell, 6 runs (cell with vacuum): from 15 s (34 atoms, 9 k-points, 5 steps) to 96 s (102 atoms, 6 k-points, 5 steps) on 16 vCPUs, summing to 4.9 min.", "r²SCAN single point, 7 runs (cell with vacuum): from 12 s (34 atoms, 12 k-points) to 68 s (68 atoms, 12 k-points) on 16 vCPUs, summing to 5.0 min.", "r²SCAN single point, 5 runs: from 31 s (34 atoms, 4 k-points, cell with vacuum) to 54 s (68 atoms, 2 k-points, cell with vacuum) on 4 vCPUs (Intel Xeon), summing to 3.5 min.", "r²SCAN single point with band energies, 3 runs (cell with vacuum): from 90 s (102 atoms, 8 k-points, bands at 14 k-points) to 2.0 min (102 atoms, 6 k-points, bands at 17 k-points) on 16 vCPUs, summing to 5.1 min.", "r²SCAN single point with band energies, 2 runs (34 atoms, 12 k-points, bands at 1 k-point): 21 to 22 s each on 4 vCPUs (Intel Xeon).", "HSE06 single point, 4 runs: from 15 s (34 atoms, 12 k-points) to 2.4 min (68 atoms, 2 k-points, cell with vacuum) on 16 vCPUs, summing to 3.8 min.", "Together these used 9.7 vCPU-hours.", "These runs were for 3 cuts of its faces together."]}}